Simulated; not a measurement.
{"formula": "CaB3O3(OH)5·4H2O", "space_group": "P2_1/c", "property": "the elastic constants, and the bulk, shear and Young's moduli, in a hybrid", "method": {"name": "small strains in a hybrid, starting from the crystal as relaxed in HSEsol", "program": "dft", "run_in": "HSEsol", "as_run": ["The DFT code strained the relaxed crystal in HSEsol. Its stresses are corrected for a coarse k-mesh by runs of r²SCAN."], "in_general": "The crystal is strained slightly along each independent direction, in the hybrid that relaxed it and its own magnetic order. Each cell's atoms are relaxed on a coarse k-mesh, and r²SCAN's change of stress on a fine one corrects for that, except in a magnetic or correlated insulator, or where a strain nearly closes r²SCAN's gap. The moduli are Hill's means at 0 K. The DFT code relaxes the crystal and each strained cell's atoms, and gives the stresses. Our own scripts combine them and fit the constants."}, "notes": ["The DFT code strained the relaxed crystal in HSEsol. Its stresses are corrected for a coarse k-mesh by runs of r²SCAN."], "caution": "Some of these results are doubtful; see the notes after them.", "values": {"bulk_modulus_in_GPa": null, "shear_modulus_in_GPa": null, "Young's_modulus_in_GPa": null}, "structure": {"cell": {"a": 8.248, "b": 11.937, "c": 10.472, "beta": 114.33}, "sites": [["Ca", "4e", 0.1573, 0.1319, 0.0341], ["H", "4e", 0.0172, 0.7062, 0.7855], ["H", "4e", 0.186, 0.7368, 0.0172], ["H", "4e", 0.2259, -0.0324, 0.454], ["H", "4e", 0.1783, 0.119, 0.5957], ["H", "4e", 0.3005, 0.088, 0.3271], ["H", "4e", 0.3325, 0.5996, 0.6423], ["H", "4e", 0.3302, 0.6078, 0.8298], ["H", "4e", 0.3651, 0.1641, 0.6095], ["H", "4e", 0.397, 0.0988, 0.8951], ["H", "4e", 0.3473, 0.7346, 0.8046], ["H", "4e", 0.3568, 0.2154, 0.3409], ["H", "4e", 0.4314, 0.6204, 0.1649], ["H", "4e", 0.4839, 0.6501, 0.4663], ["B", "4e", 0.0163, 0.5366, 0.7587], ["B", "4e", 0.1767, 0.6045, 0.4299], ["B", "4e", 0.2228, 0.5716, 0.2114], ["O", "4e", -0.0133, 0.6519, 0.7099], ["O", "4e", 0.0245, 0.5317, 0.3648], ["O", "4e", 0.0971, 0.0085, 0.6681], ["O", "4e", 0.1036, 0.7109, 0.4519], ["O", "4e", 0.2038, 0.5187, 0.8563], ["O", "4e", 0.2367, 0.1783, 0.566], ["O", "4e", 0.2723, 0.6246, 0.3373], ["O", "4e", 0.3035, 0.5984, 0.1234], ["O", "4e", 0.2994, 0.5522, 0.5589], ["O", "4e", 0.3558, 0.1468, 0.2895], ["O", "4e", 0.3984, 0.1595, 0.956], ["O", "4e", 0.4028, 0.6628, 0.8035]], "relaxed_in": "HSEsol", "starting_structure": "one from the Crystallography Open Database (Clark, Acta Crystallographica, 1959, doi:10.1107/S0365110X59000457), to which we added H by geometry"}, "notes_on_the_results": {"notes": ["Stiffness: a strain of about 1% moves atoms by up to 1.03 Å, too far for the stresses to be taken as linear in it, so there are no reliable elastic constants. The crystal is very soft along that motion, or unstable. Atoms of the site H13 move furthest, one of them roughly along [012], under the strain ε₂ = +1%, ε₄ = −1.5% (x along a and y in the plane of a and b).", "A linear fit to the stresses all the same gives, in GPa, C₁₁ = 58.7, C₁₂ = 24.4, C₁₃ = 24.8, C₂₂ = 55.4, C₂₃ = 22.7, C₃₃ = 55.3, C₄₄ = 16.8, C₅₅ = 12.0, C₆₆ = 15.4, C₁₅ = 2.3, C₂₅ = −0.2, C₃₅ = −9.8, C₄₆ = 1.5 (atoms relaxed under strains of about 1%, x along a and y in the plane of a and b). Hill's mean of those gives a bulk modulus of 34.4 GPa and a shear modulus of 14.4 GPa. These numbers may be far off, and don't count as results."]}, "run_times": {"this_calculation": ["r²SCAN relaxation in a fixed cell for the elastic constants, 9 runs (116 atoms, 20 k-points): from 66 s to 6.0 min (both of those: 8 steps) on 16 vCPUs, summing to 23 min.", "HSEsol relaxation in a fixed cell for the elastic constants, 8 runs (116 atoms, 3 k-points): from 32 min (12 steps) to 1.7 h (26 steps) on 16 vCPUs (Intel Xeon), summing to 6.6 h.", "r²SCAN single point for the elastic constants, 4 runs (116 atoms, 3 k-points): 10 to 11 s each on 4 vCPUs (AMD EPYC), summing to 43 s.", "r²SCAN single point for the elastic constants, 12 runs (116 atoms): from 6 s (3 k-points) to 36 s (20 k-points) on 16 vCPUs, summing to 3.8 min.", "Together these used 114 vCPU-hours."]}}